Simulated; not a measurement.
{"series": "Core levels after adsorption of SiHCl3 on bare oxides", "what_changes": "the oxide", "about": "These values are gathered from the members' own records, and the series may have further members that aren't given here. A pair of members is compared in the methods that have both. The methods disagree on it if two put it in opposite orders, each by more than any stated margin, and it's otherwise too close to tell if one is within that margin. Signs are counted likewise. A percentage is null where the mean size is within the margin. Agreement between methods doesn't show that they're right.", "quantities": [{"quantity": "Si 2p3/2 binding energy from the clean face's vacuum level, in eV", "methods_and_checks": ["Plane-wave PAW DFT in VASP 6.6.1, as the difference of total energies with and without a core hole, corrected on a surface for the hole's periodic images. Each functional takes the same structure, which r²SCAN+rVV10 in our DFT code relaxed, mostly from a learned potential's proposal. Each element's binding energies are tied to one measured line, so the functionals' agreement on their size shows little, and it's their changes between members that test them. The runs have a frozen core, and on our test molecules r²SCAN's 2p shifts of Al, Si, P and S were on average 6 to 7% larger than all-electron PySCF's, by up to 0.6 eV, and some metals' were off by as large a share or more. A small shift whose initial- and final-state parts nearly cancel can be off by a larger one. A member with unlike atoms of an element gives the sort that its note names. Unless the quantity names an element, that atom can be of another element from one member to the next, as the one that binds comes first. Outside metals each face has its own zero, its vacuum level, so a change of binding energy between faces includes that of their potentials, and spectra wouldn't show it as it stands. Members can differ in their site and coverage, and their own records have the known errors."], "members": [{"member": "bare MgO(100)", "note": "2p3/2 of Si in SiHCl3, bonded to H and 3 Cl, and to O of the surface; its sort is unchecked against measurements", "r²SCAN": 107.13, "HSE06": 107.17, "PBEsol": 106.96}, {"member": "bare α-Al₂O₃(0001)", "note": "2p3/2 of Si in SiHCl3, bonded to H and 3 Cl, and to O of the surface; its sort is unchecked against measurements", "r²SCAN": 108.79, "HSE06": 108.88, "PBEsol": 108.55}, {"member": "bare anatase TiO₂(101)", "note": "2p3/2 of Si in SiHCl3, bonded to H and 3 Cl; its sort is unchecked against measurements", "r²SCAN": 108.93, "HSE06": 109.04, "PBEsol": 108.69}, {"member": "bare monoclinic ZrO₂(-111)", "note": "2p3/2 of Si in SiHCl3, bonded to H and 3 Cl, and to O of the surface; its sort is unchecked against measurements", "r²SCAN": 108.03, "HSE06": 108.18, "PBEsol": 107.81}], "agreement": {"margin": 0.1, "all methods": {"on_each_member's_sign": {"agree": 4, "disagree": 0}, "on_each_pair's_order": {"agree": 6, "disagree": 0}}, "HSE06 against r²SCAN": {"on_each_member's_sign": {"agree": 4, "disagree": 0}, "on_each_pair's_order": {"agree": 6, "disagree": 0}, "mean_difference": 0.0975, "mean_absolute_difference_as_percent_of_the_mean_size": 0.1, "mean_absolute_difference_in_changes_between_members_as_percent_of_their_mean_size": 5.7}, "PBEsol against r²SCAN": {"on_each_member's_sign": {"agree": 4, "disagree": 0}, "on_each_pair's_order": {"agree": 6, "disagree": 0}, "mean_difference": -0.218, "mean_absolute_difference_as_percent_of_the_mean_size": 0.2, "mean_absolute_difference_in_changes_between_members_as_percent_of_their_mean_size": 3.7}}}, {"quantity": "shift from free SiHCl3's Si bonded to H and 3 Cl, in eV", "methods_and_checks": ["Plane-wave PAW DFT in VASP 6.6.1, as the difference of total energies with and without a core hole, corrected on a surface for the hole's periodic images. Each functional takes the same structure, which r²SCAN+rVV10 in our DFT code relaxed, mostly from a learned potential's proposal. Each element's binding energies are tied to one measured line, so the functionals' agreement on their size shows little, and it's their changes between members that test them. The runs have a frozen core, and on our test molecules r²SCAN's 2p shifts of Al, Si, P and S were on average 6 to 7% larger than all-electron PySCF's, by up to 0.6 eV, and some metals' were off by as large a share or more. A small shift whose initial- and final-state parts nearly cancel can be off by a larger one. A member with unlike atoms of an element gives the sort that its note names. Unless the quantity names an element, that atom can be of another element from one member to the next, as the one that binds comes first. Outside metals each face has its own zero, its vacuum level, so a change of binding energy between faces includes that of their potentials, and spectra wouldn't show it as it stands. Members can differ in their site and coverage, and their own records have the known errors."], "members": [{"member": "bare MgO(100)", "note": "2p3/2 of Si in SiHCl3, bonded to H and 3 Cl, and to O of the surface; counted from free SiHCl3's Si bonded to H and 3 Cl; its sort is unchecked against measurements", "r²SCAN": -2.41, "HSE06": -2.43, "PBEsol": -2.43}, {"member": "bare α-Al₂O₃(0001)", "note": "2p3/2 of Si in SiHCl3, bonded to H and 3 Cl, and to O of the surface; counted from free SiHCl3's Si bonded to H and 3 Cl; its sort is unchecked against measurements", "r²SCAN": -0.76, "HSE06": -0.73, "PBEsol": -0.83}, {"member": "bare anatase TiO₂(101)", "note": "2p3/2 of Si in SiHCl3, bonded to H and 3 Cl; counted from free SiHCl3's Si bonded to H and 3 Cl; its sort is unchecked against measurements", "r²SCAN": -0.61, "HSE06": -0.57, "PBEsol": -0.69}, {"member": "bare monoclinic ZrO₂(-111)", "note": "2p3/2 of Si in SiHCl3, bonded to H and 3 Cl, and to O of the surface; counted from free SiHCl3's Si bonded to H and 3 Cl; its sort is unchecked against measurements", "r²SCAN": -1.52, "HSE06": -1.43, "PBEsol": -1.57}], "agreement": {"margin": 0.1, "all methods": {"on_each_member's_sign": {"agree": 4, "disagree": 0}, "on_each_pair's_order": {"agree": 6, "disagree": 0}}, "HSE06 against r²SCAN": {"on_each_member's_sign": {"agree": 4, "disagree": 0}, "on_each_pair's_order": {"agree": 6, "disagree": 0}, "mean_difference": 0.035, "mean_absolute_difference_as_percent_of_the_mean_size": 3.4, "mean_absolute_difference_in_changes_between_members_as_percent_of_their_mean_size": 5.5}, "PBEsol against r²SCAN": {"on_each_member's_sign": {"agree": 4, "disagree": 0}, "on_each_pair's_order": {"agree": 6, "disagree": 0}, "mean_difference": -0.055, "mean_absolute_difference_as_percent_of_the_mean_size": 4.2, "mean_absolute_difference_in_changes_between_members_as_percent_of_their_mean_size": 3.2}}}, {"quantity": "Cl 2p3/2 binding energy from the clean face's vacuum level, in eV", "methods_and_checks": ["Plane-wave PAW DFT in VASP 6.6.1, as the difference of total energies with and without a core hole, corrected on a surface for the hole's periodic images. Each functional takes the same structure, which r²SCAN+rVV10 in our DFT code relaxed, mostly from a learned potential's proposal. Each element's binding energies are tied to one measured line, so the functionals' agreement on their size shows little, and it's their changes between members that test them. The runs have a frozen core, and on our test molecules r²SCAN's 2p shifts of Al, Si, P and S were on average 6 to 7% larger than all-electron PySCF's, by up to 0.6 eV, and some metals' were off by as large a share or more. A small shift whose initial- and final-state parts nearly cancel can be off by a larger one. A member with unlike atoms of an element gives the sort that its note names. Unless the quantity names an element, that atom can be of another element from one member to the next, as the one that binds comes first. Outside metals each face has its own zero, its vacuum level, so a change of binding energy between faces includes that of their potentials, and spectra wouldn't show it as it stands. Members can differ in their site and coverage, and their own records have the known errors."], "members": [{"member": "bare MgO(100)", "note": "2p3/2 of Cl in SiHCl3, bonded to Si, and to Mg of the surface; the mean of 2 at 203.19 and 1 at 204.21 in r²SCAN; its sort is unchecked against measurements", "r²SCAN": 203.53, "HSE06": 203.46, "PBEsol": 203.55}, {"member": "bare α-Al₂O₃(0001)", "note": "2p3/2 of Cl in SiHCl3, bonded to Si, and to Al of the surface; its sort is unchecked against measurements", "r²SCAN": 204.94, "HSE06": 204.92, "PBEsol": 204.94}, {"member": "bare anatase TiO₂(101)", "note": "2p3/2 of Cl in SiHCl3, bonded to Si, and to Ti of the surface; its sort is unchecked against measurements", "r²SCAN": 206.01, "HSE06": 206.04, "PBEsol": 205.9}, {"member": "bare monoclinic ZrO₂(-111)", "note": "2p3/2 of Cl in SiHCl3, bonded to Si, and to Zr of the surface; the mean of 1 at 204.51 and 1 at 204.97 in r²SCAN; its sort is unchecked against measurements", "r²SCAN": 204.74, "HSE06": 204.77, "PBEsol": 204.73}], "agreement": {"margin": 0.1, "all methods": {"on_each_member's_sign": {"agree": 4, "disagree": 0}, "on_each_pair's_order": {"agree": 6, "disagree": 0}}, "HSE06 against r²SCAN": {"on_each_member's_sign": {"agree": 4, "disagree": 0}, "on_each_pair's_order": {"agree": 6, "disagree": 0}, "mean_difference": -0.0075, "mean_absolute_difference_as_percent_of_the_mean_size": 0.0, "mean_absolute_difference_in_changes_between_members_as_percent_of_their_mean_size": 4.6}, "PBEsol against r²SCAN": {"on_each_member's_sign": {"agree": 4, "disagree": 0}, "on_each_pair's_order": {"agree": 6, "disagree": 0}, "mean_difference": -0.025, "mean_absolute_difference_as_percent_of_the_mean_size": 0.0, "mean_absolute_difference_in_changes_between_members_as_percent_of_their_mean_size": 5.2}}}, {"quantity": "shift from free SiHCl3's Cl bonded to Si, in eV", "methods_and_checks": ["Plane-wave PAW DFT in VASP 6.6.1, as the difference of total energies with and without a core hole, corrected on a surface for the hole's periodic images. Each functional takes the same structure, which r²SCAN+rVV10 in our DFT code relaxed, mostly from a learned potential's proposal. Each element's binding energies are tied to one measured line, so the functionals' agreement on their size shows little, and it's their changes between members that test them. The runs have a frozen core, and on our test molecules r²SCAN's 2p shifts of Al, Si, P and S were on average 6 to 7% larger than all-electron PySCF's, by up to 0.6 eV, and some metals' were off by as large a share or more. A small shift whose initial- and final-state parts nearly cancel can be off by a larger one. A member with unlike atoms of an element gives the sort that its note names. Unless the quantity names an element, that atom can be of another element from one member to the next, as the one that binds comes first. Outside metals each face has its own zero, its vacuum level, so a change of binding energy between faces includes that of their potentials, and spectra wouldn't show it as it stands. Members can differ in their site and coverage, and their own records have the known errors."], "members": [{"member": "bare MgO(100)", "note": "2p3/2 of Cl in SiHCl3, bonded to Si, and to Mg of the surface; the mean of 2 at -3.41 and 1 at -2.40 in r²SCAN; counted from free SiHCl3's Cl bonded to Si; its sort is unchecked against measurements", "r²SCAN": -3.07, "HSE06": -3.14, "PBEsol": -3.04}, {"member": "bare α-Al₂O₃(0001)", "note": "2p3/2 of Cl in SiHCl3, bonded to Si, and to Al of the surface; counted from free SiHCl3's Cl bonded to Si; its sort is unchecked against measurements", "r²SCAN": -1.66, "HSE06": -1.68, "PBEsol": -1.65}, {"member": "bare anatase TiO₂(101)", "note": "2p3/2 of Cl in SiHCl3, bonded to Si, and to Ti of the surface; counted from free SiHCl3's Cl bonded to Si; its sort is unchecked against measurements", "r²SCAN": -0.59, "HSE06": -0.55, "PBEsol": -0.69}, {"member": "bare monoclinic ZrO₂(-111)", "note": "2p3/2 of Cl in SiHCl3, bonded to Si, and to Zr of the surface; the mean of 1 at -2.09 and 1 at -1.63 in r²SCAN; counted from free SiHCl3's Cl bonded to Si; its sort is unchecked against measurements", "r²SCAN": -1.86, "HSE06": -1.83, "PBEsol": -1.86}], "agreement": {"margin": 0.1, "all methods": {"on_each_member's_sign": {"agree": 4, "disagree": 0}, "on_each_pair's_order": {"agree": 6, "disagree": 0}}, "HSE06 against r²SCAN": {"on_each_member's_sign": {"agree": 4, "disagree": 0}, "on_each_pair's_order": {"agree": 6, "disagree": 0}, "mean_difference": -0.005, "mean_absolute_difference_as_percent_of_the_mean_size": 2.2, "mean_absolute_difference_in_changes_between_members_as_percent_of_their_mean_size": 5.0}, "PBEsol against r²SCAN": {"on_each_member's_sign": {"agree": 4, "disagree": 0}, "on_each_pair's_order": {"agree": 6, "disagree": 0}, "mean_difference": -0.015, "mean_absolute_difference_as_percent_of_the_mean_size": 1.9, "mean_absolute_difference_in_changes_between_members_as_percent_of_their_mean_size": 5.2}}}, {"quantity": "shift from the substrate's own line, of a surface atom that the species has changed, in eV", "methods_and_checks": ["Plane-wave PAW DFT in VASP 6.6.1, as the difference of total energies with and without a core hole, corrected on a surface for the hole's periodic images. Each functional takes the same structure, which r²SCAN+rVV10 in our DFT code relaxed, mostly from a learned potential's proposal. Each element's binding energies are tied to one measured line, so the functionals' agreement on their size shows little, and it's their changes between members that test them. The runs have a frozen core, and on our test molecules r²SCAN's 2p shifts of Al, Si, P and S were on average 6 to 7% larger than all-electron PySCF's, by up to 0.6 eV, and some metals' were off by as large a share or more. A small shift whose initial- and final-state parts nearly cancel can be off by a larger one. A member with unlike atoms of an element gives the sort that its note names. Unless the quantity names an element, that atom can be of another element from one member to the next, as the one that binds comes first. Outside metals each face has its own zero, its vacuum level, so a change of binding energy between faces includes that of their potentials, and spectra wouldn't show it as it stands. Members can differ in their site and coverage, and their own records have the known errors."], "members": [{"member": "bare MgO(100)", "note": "2p3/2 of surface Mg bonded to 5 O, and to Cl of the species; its sort is unchecked against measurements", "r²SCAN": 0.76, "HSE06": 0.79, "PBEsol": 0.73}, {"member": "bare α-Al₂O₃(0001)", "note": "1s of surface O bonded to 2 Al, and to Si of the species; its sort is unchecked against measurements", "r²SCAN": 1.91, "HSE06": 1.93, "PBEsol": 1.8}, {"member": "bare anatase TiO₂(101)", "note": "2p3/2 of surface Ti bonded to 5 O, and to Cl of the species; its sort is unchecked against measurements", "r²SCAN": -0.11, "HSE06": -0.17, "PBEsol": -0.11}, {"member": "bare monoclinic ZrO₂(-111)", "note": "3d5/2 of surface Zr bonded to 6 O, and to Cl of the species; its sort is unchecked against measurements", "r²SCAN": 0.11, "HSE06": 0.12, "PBEsol": 0.08}], "agreement": {"margin": 0.1, "all methods": {"on_each_member's_sign": {"agree": 3, "disagree": 0, "too_close_to_tell": 1}, "on_each_pair's_order": {"agree": 6, "disagree": 0}}, "HSE06 against r²SCAN": {"on_each_member's_sign": {"agree": 4, "disagree": 0}, "on_each_pair's_order": {"agree": 6, "disagree": 0}, "mean_difference": 0.0, "mean_absolute_difference_as_percent_of_the_mean_size": 4.2, "mean_absolute_difference_in_changes_between_members_as_percent_of_their_mean_size": 4.2}, "PBEsol against r²SCAN": {"on_each_member's_sign": {"agree": 3, "disagree": 0, "too_close_to_tell": 1}, "on_each_pair's_order": {"agree": 6, "disagree": 0}, "mean_difference": -0.0425, "mean_absolute_difference_as_percent_of_the_mean_size": 5.9, "mean_absolute_difference_in_changes_between_members_as_percent_of_their_mean_size": 4.9}}}]}